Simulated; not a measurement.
{"formula": "Sr2Rh5B4", "space_group": "Fmmm", "property": "relaxed structure and formation energy", "method": {"name": "r²SCAN", "program": "dft", "known_error": "On alloys and other crystals with few anions or none in our tests, it missed measured formation enthalpies by 0.05 eV per atom and volumes by 1.5% on average."}, "notes": ["A learned potential took the relaxation's first steps, and DFT finished it. No distortion of lower symmetry was looked for, except any that an order of spins or orbitals brings, so the crystal may be unstable against one.", "The hull is built from a list of measured and predicted phases of these elements, in the same method. Most of those were relaxed by a learned potential and then loosely by DFT, which in a few left the potential's cell as it was.", "In our tests the cohesive energies of 22 transition metals missed by 0.4 eV per atom on average, and a compound carries its elements' errors in proportion.", "The states at the Fermi level are averaged over about 0.1 eV.", "A label such as Rh1 counts that element's sites, in the structure's order.", "Our list of phases has no other structure of this formula, so none was compared."], "structure": {"cell": {"a": 5.539, "b": 10.062, "c": 11.258}, "sites": [["Sr", "8i", 0, 0, 0.3562], ["Rh", "4a", 0, 0, 0], ["Rh", "8e", 0.25, 0.25, 0], ["Rh", "8f", 0.25, 0.25, 0.25], ["B", "16m", 0, 0.1649, 0.1282]], "relaxed_in": "r²SCAN", "before_relaxation": {"source": "a calculated one from the Materials Project", "space_group": "Fmmm", "cell": {"a": 5.542, "b": 10.078, "c": 11.261}, "sites": [["Sr", "8i", 0, 0, 0.3562], ["Rh", "4a", 0, 0, 0], ["Rh", "8e", 0.25, 0.25, 0], ["Rh", "8f", 0.25, 0.25, 0.25], ["B", "16m", 0, 0.1646, 0.1284]]}}, "values": {"formation_energy_eV_per_atom": -0.635, "energy_above_hull_meV_per_atom": 1, "cohesive_energy_eV_per_atom": 5.69, "band_gap_eV": 0.0, "states_at_fermi_level_per_eV_per_atom": 0.41, "unenhanced_sommerfeld_coefficient_mJ_per_K2_per_mol_of_atoms": 0.97, "density_g_per_cm3": 7.76, "volume_Å3_per_atom": 14.26, "magnetic_order": "none", "dimensions_of_bonding": 3, "is_polar": false, "nearest_neighbours_Å": {"Rh–B": 2.13, "Sr–B": 3.06}, "neighbours": {"Sr": "8 B (2 at 3.06, 4 at 3.23 and 2 at 3.38 Å), 10 Rh (4 at 3.11, 2 at 3.21 and 4 at 3.30 Å) and 3 Sr (1 at 3.24 and 2 at 3.66 Å)", "Rh1": "4 B at 2.20 Å, 4 Rh at 2.87 Å and 4 Sr at 3.21 Å", "Rh2": "4 B at 2.18 Å, 6 Rh (2 at 2.77, 2 at 2.81 and 2 at 2.87 Å) and 4 Sr at 3.30 Å", "Rh3": "4 B at 2.13 Å, 4 Rh (2 at 2.77 and 2 at 2.81 Å) and 4 Sr at 3.11 Å", "B": "5 Rh (2 at 2.13, 2 at 2.18 and 1 at 2.20 Å) and 3 Sr (1 at 3.06 and 2 at 3.23 Å)"}, "lowest_mixture_of_other_formulas": [{"formula": "Sr3Rh8B6", "space_group": "Fmmm", "share_of_atoms": 0.773, "formation_energy_eV_per_atom": -0.632, "structure_is_from": "the Materials Project"}, {"formula": "SrRh2B2", "space_group": "Fddd", "share_of_atoms": 0.227, "formation_energy_eV_per_atom": -0.646, "structure_is_from": "the Materials Project"}], "energy_above_that_mixture_meV_per_atom": 1}, "measured": ["Measured: volume 14.64 Å³/atom (diffraction)."], "notes_on_the_results": {"notes": ["The formation energy is relative to fcc Sr (ferromagnetic in r²SCAN, unlike the real metal; the moments lower it by about 8 meV per atom), fcc Rh and α-rhombohedral B.", "The relaxed crystal is itself among the listed phases, one from the Materials Project, and the Materials Project or the COD lists a sample in its space group.", "No lower state came from starting with parallel spins."]}, "run_times": {"relaxation_and_ground_state": ["The learned potential PET-MAD, first guess at the structure, which DFT may not use (11 atoms): 8 s on 4 vCPUs (AMD EPYC).", "r²SCAN single point, 4 runs (11 atoms): from 13 s (240 k-points, light settings) to 54 s (240 k-points, spin-polarised, light settings) on 4 vCPUs (AMD EPYC), summing to 2.2 min.", "r²SCAN single point (11 atoms, 640 k-points): 7 s on 16 vCPUs (AMD EPYC).", "r²SCAN relaxation (11 atoms, 256 k-points, 5 steps): 36 s on 16 vCPUs (AMD EPYC).", "r²SCAN single point with band energies (11 atoms, 7×7×7 k-mesh, bands at 258 k-points): 13 s on 16 vCPUs (Intel Xeon).", "Together these used 24 vCPU-minutes."]}}